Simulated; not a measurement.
{"formula": "C20H14O2", "space_group": "P-1", "property": "electric field gradients and quadrupole couplings", "method": {"name": "r²SCAN+rVV10", "program": "dft", "known_error": "In our tests on 74 crystals, 83 quadrupole couplings of various elements lay typically 10% from the measured ones, and within 25% four times in five, though small ones can be far off."}, "notes": ["The gradients are for atoms at rest. Vzz is the tensor's principal value of largest size. A coupling is the size of eQVzz/h, for the isotope's tabulated quadrupole moment Q (Stone, IAEA, INDC(NDS)-0833, 2021). A site's number counts its element's sites in the structure's order.", "Our tests had no ²H. Where water or a CH₃, NH₃ or NH₄ group turns, a measured coupling is an average, and can be far smaller.", "The remaining notes are on the crystal's structure and ground state.", "In a crystal of molecules, the gap in r²SCAN+rVV10 was typically 35 to 45% narrower than by G₀W₀ in our tests."], "caution": "Some of these results are doubtful; see the notes after them.", "structure": {"cell": {"a": 4.054, "b": 9.27, "c": 17.951, "alpha": 78.4, "beta": 84.47, "gamma": 77.08}, "sites": [["C", "2i", 0.0274, 0.1756, 0.3604], ["C", "2i", 0.0097, 0.9336, 0.682], ["C", "2i", 0.0279, 0.15, 0.7715], ["C", "2i", 0.0761, 0.0918, 0.2392], ["C", "2i", 0.0817, 0.978, 0.1959], ["C", "2i", 0.1119, 0.1638, 0.0762], ["C", "2i", 0.1433, 0.3018, 0.3265], ["C", "2i", 0.1252, 0.0691, 0.6474], ["C", "2i", 0.14, 0.1755, 0.6935], ["C", "2i", 0.1656, 0.2308, 0.2021], ["C", "2i", 0.1955, 0.2692, 0.1218], ["C", "2i", 0.2107, 0.3348, 0.2464], ["C", "2i", 0.236, 1.0015, 0.1161], ["C", "2i", 0.2293, 0.101, 0.5697], ["C", "2i", 0.2553, 0.3079, 0.6606], ["C", "2i", 0.2823, 0.4036, 0.0874], ["C", "2i", 0.3115, 0.4685, 0.2097], ["C", "2i", 0.3488, 0.502, 0.1315], ["C", "2i", 0.3406, 0.2316, 0.5388], ["C", "2i", 0.353, 0.3364, 0.5845], ["H", "2i", 0.0258, 0.2353, 0.8051], ["H", "2i", 0.03, 0.8426, 0.5788], ["H", "2i", 0.1652, 0.8156, 0.9261], ["H", "2i", 0.1179, 0.1534, 0.9685], ["H", "2i", 0.1777, 0.3816, 0.3603], ["H", "2i", 0.2262, 0.0212, 0.5333], ["H", "2i", 0.2636, 0.3876, 0.6967], ["H", "2i", 0.2985, 0.4323, 0.0258], ["H", "2i", 0.3713, 0.8704, 0.0403], ["H", "2i", 0.3545, 0.5455, 0.2441], ["H", "2i", 0.4251, 0.6055, 0.1037], ["H", "2i", 0.421, 0.2526, 0.4789], ["H", "2i", 0.4432, 0.4385, 0.5602], ["H", "2i", 0.5121, 0.9843, 0.1199], ["O", "2i", 0.1717, 0.8963, 0.075], ["O", "2i", 0.254, 0.1901, 0.0003]], "relaxed_in": "r²SCAN+rVV10", "starting_structure": "a measured one from the Crystallography Open Database"}, "values": {"sites": {"C1": {"Vzz_1e21_V_per_m2": 2.74, "asymmetry": 0.3}, "C2": {"Vzz_1e21_V_per_m2": 2.56, "asymmetry": 0.13}, "C3": {"Vzz_1e21_V_per_m2": 2.67, "asymmetry": 0.24}, "C4": {"Vzz_1e21_V_per_m2": 2.47, "asymmetry": 0.14}, "C5": {"Vzz_1e21_V_per_m2": 2.5, "asymmetry": 0.51}, "C6": {"Vzz_1e21_V_per_m2": 3.68, "asymmetry": 0.09}, "C7": {"Vzz_1e21_V_per_m2": 2.75, "asymmetry": 0.35}, "C8": {"Vzz_1e21_V_per_m2": 2.58, "asymmetry": 0.17}, "C9": {"Vzz_1e21_V_per_m2": 2.86, "asymmetry": 0.08}, "C10": {"Vzz_1e21_V_per_m2": 2.48, "asymmetry": 0.11}, "C11": {"Vzz_1e21_V_per_m2": 2.43, "asymmetry": 0.49}, "C12": {"Vzz_1e21_V_per_m2": 2.89, "asymmetry": 0.08}, "C13": {"Vzz_1e21_V_per_m2": 3.6, "asymmetry": 0.05}, "C14": {"Vzz_1e21_V_per_m2": 2.69, "asymmetry": 0.22}, "C15": {"Vzz_1e21_V_per_m2": 2.8, "asymmetry": 0.29}, "C16": {"Vzz_1e21_V_per_m2": 2.83, "asymmetry": 0.02}, "C17": {"Vzz_1e21_V_per_m2": 2.71, "asymmetry": 0.3}, "C18": {"Vzz_1e21_V_per_m2": 3.07, "asymmetry": 0.13}, "C19": {"Vzz_1e21_V_per_m2": 2.81, "asymmetry": 0.2}, "C20": {"Vzz_1e21_V_per_m2": 2.83, "asymmetry": 0.25}, "H1": {"Vzz_1e21_V_per_m2": 2.85, "asymmetry": 0.05, "isotope": "2H", "quadrupole_coupling_size_MHz": 0.197, "highest_NQR_line_MHz": 0.15}, "H2": {"Vzz_1e21_V_per_m2": 2.91, "asymmetry": 0.07, "isotope": "2H", "quadrupole_coupling_size_MHz": 0.201, "highest_NQR_line_MHz": 0.154}, "H3": {"Vzz_1e21_V_per_m2": 2.54, "asymmetry": 0.08, "isotope": "2H", "quadrupole_coupling_size_MHz": 0.176, "highest_NQR_line_MHz": 0.135}, "H4": {"Vzz_1e21_V_per_m2": 3.11, "asymmetry": 0.2, "isotope": "2H", "quadrupole_coupling_size_MHz": 0.215, "highest_NQR_line_MHz": 0.172}, "H5": {"Vzz_1e21_V_per_m2": 2.86, "asymmetry": 0.07, "isotope": "2H", "quadrupole_coupling_size_MHz": 0.198, "highest_NQR_line_MHz": 0.152}, "H6": {"Vzz_1e21_V_per_m2": 2.9, "asymmetry": 0.07, "isotope": "2H", "quadrupole_coupling_size_MHz": 0.2, "highest_NQR_line_MHz": 0.154}, "H7": {"Vzz_1e21_V_per_m2": 2.87, "asymmetry": 0.06, "isotope": "2H", "quadrupole_coupling_size_MHz": 0.199, "highest_NQR_line_MHz": 0.152}, "H8": {"Vzz_1e21_V_per_m2": 2.88, "asymmetry": 0.05, "isotope": "2H", "quadrupole_coupling_size_MHz": 0.199, "highest_NQR_line_MHz": 0.152}, "H9": {"Vzz_1e21_V_per_m2": 2.99, "asymmetry": 0.21, "isotope": "2H", "quadrupole_coupling_size_MHz": 0.207, "highest_NQR_line_MHz": 0.166}, "H10": {"Vzz_1e21_V_per_m2": 2.89, "asymmetry": 0.06, "isotope": "2H", "quadrupole_coupling_size_MHz": 0.2, "highest_NQR_line_MHz": 0.153}, "H11": {"Vzz_1e21_V_per_m2": 2.86, "asymmetry": 0.07, "isotope": "2H", "quadrupole_coupling_size_MHz": 0.198, "highest_NQR_line_MHz": 0.152}, "H12": {"Vzz_1e21_V_per_m2": 2.88, "asymmetry": 0.06, "isotope": "2H", "quadrupole_coupling_size_MHz": 0.199, "highest_NQR_line_MHz": 0.152}, "H13": {"Vzz_1e21_V_per_m2": 2.92, "asymmetry": 0.07, "isotope": "2H", "quadrupole_coupling_size_MHz": 0.202, "highest_NQR_line_MHz": 0.155}, "H14": {"Vzz_1e21_V_per_m2": 2.52, "asymmetry": 0.08, "isotope": "2H", "quadrupole_coupling_size_MHz": 0.174, "highest_NQR_line_MHz": 0.134}, "O1": {"Vzz_1e21_V_per_m2": -15.9, "asymmetry": 0.95, "Vzz_axis": "at 89° to the line to its nearest atom, an H", "isotope": "17O", "quadrupole_coupling_size_MHz": 9.85, "highest_NQR_line_MHz": 2.63}, "O2": {"Vzz_1e21_V_per_m2": -15.4, "asymmetry": 0.98, "isotope": "17O", "quadrupole_coupling_size_MHz": 9.5, "highest_NQR_line_MHz": 2.52}}}, "ground_state": {"method": "r²SCAN+rVV10", "program": "dft", "energy_above_hull_meV_per_atom": 155, "magnetic_order": "none"}, "notes_on_the_results": {"notes": ["By Löwdin's projections, O1's p orbital along the axis of Vzz holds 1.91 electrons, and the two across it 1.50 each on average; O2's p orbital along the axis of Vzz holds 1.90 electrons, and the two across it 1.50 each on average. These counts move charge from anions to cations, so they compare only between sites with like neighbours, and to about 0.03 electron. In our tests such counts followed large changes of a gradient, but not always those of about 10%.", "Where the asymmetry is near 1, Vzz's sign and axis say little.", "The remaining notes are on the crystal's structure and ground state.", "Its volume ends 6% smaller than in the measured structure from which it began. The calculation leaves out thermal and zero-point expansion."]}, "run_times": {"this_property": ["r²SCAN+rVV10 single point with electric field gradients (72 atoms, 64 k-points): 37 s on 16 vCPUs (Intel Xeon).", "r²SCAN+rVV10 single point (72 atoms, 64 k-points): 68 s on 16 vCPUs (Intel Xeon).", "Together these used 28 vCPU-minutes."]}}